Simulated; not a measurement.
{"formula": "Sc3CoIr2", "space_group": "Cmmm", "property": "orbital make-up of the electronic states", "method": {"name": "r²SCAN, with Löwdin's projections of the states", "program": "our DFT code", "known_error": "In our tests on 61 crystals, our DFT code and VASP agreed within 0.05 eV on a centre and 1 point on a share nine times in ten, but another choice of orbitals often changes a share by 10 to 60% of itself, and typically moves a centre by 0.1 eV, or by 0.3 for an early metal's d and 0.7 for a metal's p."}, "notes": ["Our DFT code projects the states on free atoms' orbitals, made orthogonal by Löwdin's method, and our own script averages over energy, so counts and shares are approximate.", "A shell's centre is the mean energy of the middle 80% of its filled states, over all its element's atoms, and its marks are the means around their 10% and 90% points. Its count includes its share of the bonds, so a formally empty shell has one too.", "Energies are from the Fermi level, and states are counted down to −12 eV, or −17 for Sc 3d. A shell may have gaps between its marks, so its centre is a mean and needn't be a level. Weight in a distant band can pull a mark far out, and the centre too.", "Densities of states are of both spins, and are converged to about 5%, except beside narrow peaks and in dips. Those at the Fermi level are averaged over about 0.1 eV, so beside a steep edge they take in its tail.", "The rest of the states lies in shells that aren't named, such as most elements' outer s, or in no orbital, as between the atoms. Most metals' empty p shells aren't projected on, so their neighbours' counts and shares take in part of that weight.", "The d shell of Sc is wide enough to take in part of the neighbours' states, so its weight in the filled states and at the Fermi level can be too high.", "These states are calculated without spin–orbit coupling, which would split Ir 5d.", "The remaining notes are on the crystal's structure and ground state.", "r²SCAN puts the magnetic metals Cr, Fe and Co too low in energy beside many of their compounds, so one that has been made can seem unstable, most of all where that element is among its competing phases.", "r²SCAN can give a metal moments that are too large, or that the real one lacks, and can choose the wrong order."], "caution": "The crystal's structure or ground state is in some doubt; see the notes after the results.", "values": {"filled_shells": {"Sc 3d": {"electrons_per_atom": 1.9, "centre_eV": -2.44, "lower_mark_eV": -4.4, "upper_mark_eV": -0.7}, "Co 3d": {"electrons_per_atom": 7.9, "centre_eV": -1.74, "lower_mark_eV": -3.1, "upper_mark_eV": -0.9}, "Ir 5d": {"electrons_per_atom": 8.1, "centre_eV": -2.95, "lower_mark_eV": -4.2, "upper_mark_eV": -1.6}}, "states_at_the_fermi_level_per_eV_per_atom": 0.22, "mean_states_per_eV_per_atom_in_ranges_from_the_fermi_level": {"−1.5 to 0 eV": 0.81, "−0.3 to 0 eV": 0.23, "0 to 0.3 eV": 0.24, "0 to 1.5 eV": 0.47}, "shares_at_the_fermi_level_percent": {"Sc 3d": 37, "Ir 5d": 16, "Co 3d": 7, "the rest": 39}, "states_at_the_fermi_level_per_eV_per_atom_of_its_element": {"Sc 3d": 0.16, "Co 3d": 0.096, "Ir 5d": 0.11}}, "structure": {"cell": {"a": 4.506, "b": 13.513, "c": 6.407}, "sites": [["Sc", "4k", 0, 0, 0.247], ["Sc", "8n", 0, 0.3318, 0.2451], ["Co", "4i", 0, 0.1667, 0], ["Ir", "2b", 0.5, 0, 0], ["Ir", "2c", 0.5, 0, 0.5], ["Ir", "4j", 0, 0.1663, 0.5]], "relaxed_in": "r²SCAN", "starting_structure": "a calculated one from the Alexandria database"}, "ground_state": {"method": "r²SCAN", "program": "our DFT code", "energy_above_hull_meV_per_atom": 14, "magnetic_order": "ferrimagnetic"}, "notes_on_the_results": {"notes": ["Within 1.5 eV of the Fermi level the density of states, per eV and atom and averaged over about 0.1 eV, is highest (1.30) at the lower end of that range. Within 1.5 eV of the Fermi level it is lowest (0.22) at the Fermi level.", "The remaining notes are on the crystal's structure and ground state.", "Another structure of this formula, one built by analogy with a form of Sc₃RhIr₂, in space group P-3m1, lies 12 meV per atom below the crystal."]}, "run_times": {"this_property": ["Our DFT code, r²SCAN single point with density of states (12 atoms, 384 k-points, 2,250-point k-mesh for the density of states, spin-polarised): 88 s on 16 vCPUs (AMD EPYC)."]}}